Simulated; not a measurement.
{"formula": "CsI", "space_group": "Pm-3m", "property": "the elastic constants, and the bulk, shear and Young's moduli", "method": {"name": "small strains, starting from the crystal as relaxed in revPBE+D3", "program": "our DFT code", "run_in": "revPBE+D3", "as_run": ["Our DFT code strained the relaxed crystal, in revPBE+D3."], "in_general": "The cell is strained slightly along each independent direction, its atoms are relaxed, and the elastic constants are read from the stresses, in the ground state's own method and magnetic order. The moduli are Hill's means for a dense polycrystal at 0 K. They say how a perfect crystal gives at first, and nothing of when it yields or breaks. Our DFT code, VASP or ABINIT gives the forces and stresses, and our own scripts fit the constants to them. Outside our DFT code they also relax the atoms, and they correct VASP's stress for its cutoff."}, "notes": ["Our DFT code strained the relaxed crystal, in revPBE+D3."], "structure": {"cell": {"a": 4.614}, "sites": [["Cs", "1a", 0, 0, 0], ["I", "1b", 0.5, 0.5, 0.5]], "relaxed_in": "revPBE+D3", "starting_structure": "a measured one from the Crystallography Open Database"}, "values": {"bulk_modulus_in_GPa": 10, "shear_modulus_in_GPa": 7, "Young's_modulus_in_GPa": 17}, "notes_on_the_results": {"notes": ["Elastic constants in GPa (atoms relaxed under strains of about 1%): C₁₁ = 21.5, C₁₂ = 4.6, C₄₄ = 5.8.", "A polycrystal, by Hill's mean: bulk modulus 10.2 GPa, shear modulus 6.7 GPa, Young's modulus 16.6 GPa, Poisson's ratio 0.23."]}, "run_times": {"this_calculation": ["Our DFT code, revPBE+D3 relaxation in a fixed cell for the elastic constants, 2 runs (2 atoms, 256 k-points, 1 step): 2 s each on 4 vCPUs (Intel Xeon)."]}}